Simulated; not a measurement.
{"formula": "Fe3Ir5", "space_group": "Cmmm", "property": "plasma frequency and Fermi velocity", "method": {"name": "r²SCAN", "program": "The DFT code and BoltzTraP2 26.3.1", "known_error": "In our tests on 28 metals, its plasma frequencies missed the measured ones by 13% in the median and were mostly too high, most of all in the magnets Fe and FeSn, at 1.7 and 2.6 times the measured."}, "notes": ["BoltzTraP2 interpolated the bands from 12570 irreducible k-points. The sums over the Fermi surface are at 300 K, without spin–orbit coupling, averaged over magnetic domains. The plasma frequency is Drude's, unscreened. All electrons are taken to have one mean free path λ, which isn't calculated. Correlations that make electrons heavier are left out.", "These are the figures of the magnetic order that is given, and can change much with that order.", "The remaining notes are on the crystal's structure and ground state.", "r²SCAN puts the magnetic metals Cr, Fe and Co too low in energy beside many of their compounds, so one that has been made can seem unstable, most of all where that element is among its competing phases.", "r²SCAN can give a metal moments that are too large, or that the real one lacks, and can choose the wrong order."], "structure": {"cell": {"a": 7.229, "b": 7.791, "c": 3.857}, "sites": [["Fe", "2a", 0, 0, 0], ["Fe", "4j", 0, 0.2617, 0.5], ["Ir", "2b", 0.5, 0, 0], ["Ir", "4e", 0.25, 0.25, 0], ["Ir", "4h", 0.2377, 0, 0.5]], "relaxed_in": "r²SCAN", "starting_structure": "a calculated one from the Alexandria database"}, "values": {"plasma_frequency_eV": 3.2, "rms_fermi_velocity_1e5_m_per_s": 2.51, "resistivity_times_mean_free_path_1e-16_ohm_m2": 13.9, "lowest_plasma_frequency_eV": 3.08, "highest_plasma_frequency_eV": 3.35, "resistivity_times_mean_free_path_along_best_axis_1e-16_ohm_m2": 13.3, "resistivity_times_mean_free_path_along_worst_axis_1e-16_ohm_m2": 14.9}, "ground_state": {"method": "r²SCAN", "program": "dft", "energy_above_hull_meV_per_atom": 42, "magnetic_order": "antiferromagnetic"}, "notes_on_the_results": {"notes": ["The plasma frequency is 3.35 eV along b, 3.17 along c and 3.08 along a, with a root mean square of 3.20. On their own k-mesh, these sums have 0.85 states per eV and atom at the Fermi level.", "The resistivity times λ is 13.3 × 10⁻¹⁶ Ω m² along b, 13.6 along a and 14.9 along c, with a harmonic mean of 13.9."]}, "run_times": {"this_property": ["r²SCAN single point with band energies, 63 runs (16 atoms, 448 k-points, spin-polarised): from 43 s (bands at 100 k-points) to 1.8 min (bands at 393 k-points) on 16 vCPUs (AMD EPYC), summing to 77 min.", "BoltzTraP2, band interpolation and Boltzmann transport, 4 runs (16 atoms, 22 bands): from 7 s (100 irreducible k-points) to 31 s (2,112 irreducible k-points) on 4 vCPUs (AMD EPYC), summing to 56 s.", "BoltzTraP2, band interpolation and Boltzmann transport, 2 runs (16 atoms, 22 bands): 1.7 min (6,014 irreducible k-points) and 12 min (12,570 irreducible k-points) on 32 vCPUs (Intel Xeon).", "Together these used 28 vCPU-hours."]}}